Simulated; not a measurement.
{"fragment": "CH3CH2CH3", "formula": "C3H8", "face": "ScSi(010)", "about": "Part of a network of reactions for the thermal atomic layer deposition of ScSi on itself. The slab was cut from the crystal at rev-vdW-DF2's lattice (a = 3.975, b = 9.870, c = 3.658 Å), and is 7.6 Å thick, with its lowest 50% of atoms held and Sc and Si outermost. In rev-vdW-DF2 it had the lowest surface energy of 26 endings of 9 low-index faces that aren't polar, each in its smallest cell, at chemical potentials midway between those of the film's equilibria with its two neighbouring solids. In rev-vdW-DF2's tests of this slab with Cl, CO and an adatom, a finer k-mesh than the energies' moved an energy of adsorption by up to 0.01 eV (0.6%), a wider cell (where the site was the same) by 0.007 eV (0.3%), and more held layers by 0.02 eV (1.1%), where the percentages are of those energies' mean size. Its low work function can bring the program's warning of density in the vacuum, but 7.5 Å more vacuum moved the energies of HN(CH₃)₂, CH₃ and Br by at most 0.001 eV (0.1% of their binding).", "method": "Plane-wave PAW DFT. rev-vdW-DF2 made the structures and vibrations, from starts that learned potentials proposed, and r²SCAN+rVV10, optB88-vdW and RPBE are single points on those structures. optB88-vdW is close kin to rev-vdW-DF2, so their agreement shows little, and RPBE has no dispersion, so it binds large fragments too weakly. A star marks what is adsorbed. Each fragment is alone in its cell on a clean face, where a film that grows is crowded and rough. Energies are electronic, with no zero-point energy unless they say so. The slab is Sc32Si32, with its lowest 32 atoms held, in a cell of 1.16 nm² by 25 Å, with a dipole correction. Its k-mesh is 2×2 shifted for structures and 3×3 for energies, which are extrapolated from a Gaussian smearing of 0.2 eV. Each energy had a search for lower electronic states. rev-vdW-DF2's also tested for a magnet, and the other methods have spin only where it found one. Free molecules and solids were relaxed in rev-vdW-DF2 too, in cells and meshes of their own, and each method has one cutoff for them and the slab. Atoms count as bonded within 1.22 times the sum of their covalent radii plus 0.1 Å, and hollows of different stacking aren't told apart. Wavenumbers are with the slab held still, so by the reduced mass the stretch of a bond to one of its atoms is too low, by up to about half where that atom is much the lighter.", "search": "The learned potential PET-MAD relaxed 112 starts, which were made by docking it at random sites. It then tried 64 changes to the lowest. Another learned potential relaxed 144 more starts. DFT relaxed 5 of the proposed structures.", "known_errors": ["Against 9 binding energies of H, O and small molecules on Ru, Rh and Ir, derived from measurements, the mean absolute error was 0.33 eV (29% of the mean size) in rev-vdW-DF2, 0.49 (43%) in r²SCAN+rVV10, 0.33 (29%) in optB88-vdW and 0.29 (25%) in RPBE. In rev-vdW-DF2, all of them were too strong. RPBE's error is mostly that of NH₃ and two alkanes, which it binds too weakly or not at all. In rev-vdW-DF2, 7 differences between them of over 0.2 eV (0.61 on average) were 25% off, and 100% had the right sign. So rev-vdW-DF2 missed our pass mark (0.2 eV and 25%, with differences under 50% off and 85% right in sign). Trends between faces are barely tested. No measured case had a halogen, a precursor or a large ligand, or was on Mo or a compound.", "A random 75 early fragments were searched again, about three times as hard and from another seed. In rev-vdW-DF2 that found a state over 0.1 eV lower (3% of a mean formation energy) in 6 of them, by at most 0.8 eV. The larger ones among them had had about 50 to 65 starts on PET-MAD, where later ones have 112."], "adsorption_energy_eV": {"reaction": "CH3CH2CH3(g) → CH3CH2CH3*", "rev-vdW-DF2": -0.51, "r²SCAN+rVV10": -0.57, "optB88-vdW": -0.57, "RPBE": 0.14, "range": "0.71 eV, 159% of their mean size (0.06 eV without RPBE)", "signs": "differ, but only by RPBE's"}, "formation_energy_eV": {"reaction": "3 CH4(g) → CH3CH2CH3* + 2 H2(g)", "rev-vdW-DF2": 0.82, "r²SCAN+rVV10": 0.94, "optB88-vdW": 0.76, "RPBE": 1.74, "range": "0.98 eV, 92% of their mean size (0.18 eV without RPBE)", "signs": "agree"}, "desorption": {"about": "Whole, by detailed balance with an ideal gas, assuming that every collision sticks with no barrier, on 15 sites a nm². It may react sooner. The adsorbate's atoms vibrate harmonically on a rigid slab, with imaginary modes and those under 50 cm⁻¹ raised to that, which understates the entropy of what is loosely bound.", "°C": [200, 300, 400], "rev-vdW-DF2_zero_point_change_on_adsorbing_eV": 0.02, "free_energy_of_adsorption_at_10_Pa_eV": {"rev-vdW-DF2": [0.68, 0.91, 1.15], "r²SCAN+rVV10": [0.62, 0.86, 1.09], "optB88-vdW": [0.62, 0.85, 1.09]}, "log10_rate_constant_per_s": {"rev-vdW-DF2": [11.3, 12.1, 12.6], "r²SCAN+rVV10": [10.7, 11.6, 12.2], "optB88-vdW": [10.6, 11.5, 12.2], "range": [0.7, 0.6, 0.4]}, "unbound_at_this_structure_or_too_weakly_bound_for_a_rate_in": ["RPBE"]}, "in_rev-vdW-DF2": {"bonded": "no bond to the slab", "bonds_to_the_slab_Å": "none, and the nearest contact is 2.42 Å", "own_bonds_Å": {"C1–C5": 1.53, "C5–C8": 1.53}, "bader_charge_e": -0.14, "bader_charges_e": {"C1": -0.03, "C5": 0.08, "C8": -0.03}, "work_function_eV": {"clean": 2.93, "with_it": 2.54}, "largest_move_of_a_slab_atom_Å": 0.03, "wavenumbers_cm-1": "49 65 94 113 135 175 311 344 355 776 850 883 957 1039 1118 1217 1294 1306 1324 1334 1411 1424 1440 1498 1504 2801 2804 2863 2865 2935 2970 3001 3001", "poses_and_their_eV_above_it_on_the_structures_mesh": [["no bond to the slab", 0.0], ["C to 1 Sc", 0.08], ["no bond to the slab", 0.1]], "structure_Å": "C1 0.00 0.00 2.84; H2 0.61 0.66 3.47; H3 -0.65 0.65 2.22; H4 0.70 -0.59 2.21; C5 -0.87 -0.95 3.67; H6 -1.52 -0.35 4.34; H7 -0.22 -1.55 4.33; C8 -1.74 -1.89 2.84; H9 -2.44 -1.30 2.21; H10 -1.09 -2.54 2.21; H11 -2.35 -2.55 3.47"}, "run_times": ["a search for a fragment's poses with the learned potential PET-MAD (75 atoms): 743 s on 16 vCPUs (Intel Xeon).", "relaxations with a learned potential, and not DFT (75 atoms): 21 s on one shared H100.", "rev-vdW-DF2 relaxation of a slab, 6 runs (64 to 75 atoms): 41 to 329 s each on 16 vCPUs (AMD EPYC, Intel Xeon).", "rev-vdW-DF2 single point on a slab, with a search for lower electronic states, 4 runs (64 to 75 atoms): 26 to 562 s each on 16 vCPUs (AMD EPYC, Intel Xeon).", "r²SCAN+rVV10 single point on a slab, with a search for lower electronic states, 2 runs (64 to 75 atoms): 99 to 142 s each on 16 vCPUs (AMD EPYC).", "optB88-vdW single point on a slab, with a search for lower electronic states, 2 runs (64 to 75 atoms): 34 to 96 s each on 16 vCPUs (AMD EPYC, Intel Xeon).", "RPBE single point on a slab, with a search for lower electronic states, 2 runs (64 to 75 atoms): 26 to 48 s each on 16 vCPUs (AMD EPYC, Intel Xeon).", "rev-vdW-DF2 force constants of an adsorbate by finite differences in the DFT code, 2 runs (75 atoms): 491 to 1,039 s each on 16 vCPUs (AMD EPYC)."]}